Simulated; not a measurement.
{"formula": "Cs3CaNp2O9", "space_group": "P3m1", "property": "Bader charges", "method": {"name": "r²SCAN+U (U = 1 eV on Np), with Bader's analysis of the density", "program": "our DFT code", "known_error": "In our tests on over 100 crystals, our DFT code's and VASP's mean charges of an element differed by 0.01 e in the median, and by about 0.3 e at most, in perchlorates, where our DFT code's match a calculation with all the electrons."}, "notes": ["Sites are numbered by element in the order of the structure's list, and are given only where an element's atoms differ by 0.05 e or more.", "A Bader charge is not an oxidation state: in a salt it's usually smaller, and in an alloy it also counts how the atoms share the space.", "Our own script averages the atoms' charges, and gives any maximum of the density on a bond between two like atoms of a non-metal or metalloid to those atoms.", "The values leave out spin–orbit coupling.", "The remaining notes are on the crystal's structure and ground state.", "The ground state's moments on neptunium are the spins alone, without the orbital moments that spin–orbit coupling brings. The real moments on neptunium, and their order, may be quite different, or they may vanish.", "With spin–orbit coupling a gap in r²SCAN+U is usually too narrow, so it needn't be nearer the real one than the gap without.", "r²SCAN+U can choose the wrong magnetic order, or give one to a crystal that really has none.", "With a U, an order of the f orbitals can distort a crystal far more than it really does."], "caution": "The crystal's structure or ground state is in some doubt; see the notes after the results.", "values": {"mean_charges_e": {"Cs": 0.84, "Ca": 1.65, "Np": 2.85, "O": -1.1}, "charges_of_unlike_sites_e": {"Np1": 2.79, "Np2": 2.91, "O1": -1.13, "O2": -1.1, "O3": -1.07}, "mean_basin_volumes_Å3": {"Cs": 28.7, "Ca": 12.8, "Np": 13.8, "O": 14.5}}, "structure": {"cell": {"a": 6.226, "c": 7.64}, "sites": [["Cs", "1a", 0, 0, 0], ["Cs", "1b", "1/3", "2/3", 0.3416], ["Cs", "1c", "2/3", "1/3", 0.6569], ["Ca", "1a", 0, 0, 0.5058], ["Np", "1b", "1/3", "2/3", 0.8369], ["Np", "1c", "2/3", "1/3", 0.1588], ["O", "3d", 0.1824, 0.8176, 0.6891], ["O", "3d", 0.505, 0.495, 0.0032], ["O", "3d", 0.8157, 0.1843, 0.308]], "relaxed_in": "r²SCAN+U (U = 1 eV on Np)", "starting_structure": "a calculated one from the Alexandria database"}, "ground_state": {"method": "r²SCAN+U", "program": "our DFT code", "energy_above_hull_meV_per_atom": 94, "magnetic_order": "ferromagnetic", "kind_of_order_is_decided_in_this_method": false}, "notes_on_the_results": {"notes": ["The remaining notes are on the crystal's structure and ground state.", "The crystal's relaxation began in space group P-3m1 with 15 atoms in the primitive cell, and didn't keep that symmetry.", "The magnetic order is undecided, since the lowest states are too close to rank with confidence."]}, "run_times": {"this_property": ["Our DFT code, r²SCAN+U single point with Bader charges (15 atoms, 144 k-points, spin-polarised): 2.0 min on 4 vCPUs (Intel Xeon)."]}}